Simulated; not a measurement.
{"material": "amorphous Si₇₀Y₃₀ oxide", "nominal_atomic_percent": {"O": 64.91, "Si": 24.56, "Y": 10.53}, "how_its_cells_were_made": "The learned potential PET-MAD-S 1.6 cooled 6 melts of about 98 atoms (starting temperature 4000 to 4400 K) at 87 to 96 K/ps, with its pressure corrected to DFT's, to 45% of their starting temperature, and then to 300 K in a few ps. VASP, in r²SCAN+rVV10 without spin, then relaxed each glass's atoms and volume at 0 K. Springs kept the hot anions from pairing. So fast a quench leaves more disorder than a real glass has, and the composition may really crystallise or unmix.", "cell": "Number 2 of 6. One cell's values scatter about the glass's.", "atoms_in_the_cell": {"O": 63, "Si": 24, "Y": 10}, "structure": {"method": "A learned potential's quench, last relaxed in r²SCAN+rVV10 by our DFT code.", "cubic_cell_side_angstrom": 10.891, "positions_angstrom": {"O": [[6.34, 1.71, 7.38], [6.67, 3.23, 5.23], [5.42, 7.21, 9.0], [5.98, 0.84, 10.02], [1.11, 9.35, 10.49], [8.17, 10.07, 7.35], [2.2, 6.02, 6.0], [0.1, 2.67, 7.26], [7.69, 5.55, 5.3], [5.9, 8.82, 5.61], [6.15, 5.18, 3.11], [1.59, 6.48, 10.67], [2.48, 2.79, 8.79], [8.0, 5.72, 1.33], [4.91, 3.2, 9.23], [3.64, 4.56, 2.83], [9.71, 3.97, 2.39], [4.25, 6.95, 3.78], [2.93, 10.73, 9.39], [0.7, 3.83, 4.32], [9.81, 9.47, 1.12], [5.15, 9.77, 8.01], [1.62, 0.13, 5.24], [5.32, 5.04, 0.74], [8.27, 0.7, 2.04], [10.0, 5.69, 6.67], [4.01, 9.25, 2.78], [10.86, 10.4, 7.21], [3.5, 8.33, 6.79], [3.09, 2.25, 5.95], [1.76, 7.37, 8.24], [6.18, 5.02, 7.39], [10.03, 7.4, 10.23], [0.68, 4.93, 8.7], [8.97, 7.79, 5.23], [3.28, 7.07, 1.39], [2.78, 0.02, 1.14], [8.09, 9.1, 2.9], [9.77, 4.24, 10.65], [0.9, 7.92, 2.03], [7.35, 9.85, 0.34], [0.82, 1.09, 10.63], [9.38, 1.25, 8.56], [4.07, 10.82, 6.06], [7.66, 3.16, 0.9], [4.99, 2.62, 1.78], [10.19, 10.02, 4.62], [9.53, 9.75, 9.47], [1.08, 8.47, 5.8], [8.67, 3.6, 8.13], [4.99, 9.33, 10.69], [4.87, 4.98, 5.3], [3.24, 5.33, 9.0], [7.76, 7.12, 8.12], [6.77, 0.76, 4.74], [3.57, 0.81, 3.6], [1.06, 5.36, 2.13], [5.42, 0.18, 1.77], [5.86, 7.4, 1.75], [7.21, 5.19, 9.68], [10.08, 5.98, 3.97], [8.69, 1.83, 6.06], [3.1, 3.81, 0.27]], "Si": [[4.37, 7.74, 2.37], [0.47, 10.01, 5.7], [4.25, 3.96, 1.42], [6.52, 6.11, 8.56], [0.02, 4.73, 3.22], [6.41, 5.86, 1.63], [10.42, 8.89, 10.58], [5.85, 10.59, 0.26], [8.37, 10.07, 1.63], [4.73, 9.37, 6.47], [4.65, 5.4, 3.79], [2.1, 7.47, 6.58], [1.76, 6.0, 9.17], [9.43, 2.44, 7.35], [3.87, 10.79, 2.31], [8.82, 4.28, 1.06], [9.18, 6.21, 5.42], [9.52, 10.57, 8.09], [1.67, 6.69, 1.39], [3.48, 3.81, 9.56], [6.41, 4.74, 5.82], [7.04, 1.81, 5.94], [3.05, 0.86, 5.15], [1.89, 10.82, 10.65]], "Y": [[10.13, 8.23, 3.29], [7.82, 9.65, 5.08], [1.58, 3.94, 6.24], [4.31, 1.21, 8.2], [7.03, 2.95, 9.59], [7.03, 8.97, 8.98], [9.41, 5.74, 8.86], [0.35, 2.82, 9.57], [6.8, 2.06, 2.74], [3.64, 8.53, 9.28]]}}, "density": {"method": "The volume that VASP's r²SCAN+rVV10 gave after the learned potential's quench.", "known_error": "It was 4% from the measured density (root mean square) in 45 oxide glasses and dense films.", "g_per_cm3": 3.3}, "thermal_conductivity": {"method": "Calculated by the harmonic theory of Allen and Feldman, in r²SCAN+rVV10 without spin, by our plane-wave PAW DFT code. That relaxed the cell's atoms again at its volume, to 0.003 eV/Å, and found its force constants by perturbation theory, at 500 eV and Γ. They were interpolated to 4×4×4 wavevectors, with the long-ranged forces of the Born charges. A mode's diffusivity sums its couplings to the others by the heat flux, and we gave that sum's delta function a Gaussian's standard deviation of 1.4 meV, which is four spacings of the lower half of the modes. The modes have Bose–Einstein statistics, and the structure is frozen at every temperature. Anharmonicity, the long free paths of sound waves, any electrons' heat and a film's interfaces are left out.", "known_error": "It usually reads low, and it failed its check on films. For about 55 bulk oxide glasses at room temperature, it gave a median 0.8 of the measured value, and 0.65 to 1.1 for eight in ten. About a quarter of those were measured as diffusivities, which we multiplied by our own heat capacities. For 19 oxide and nitride films the median was 0.8 too, but that range was 0.5 to 1.6, and it predicted the changes between one laboratory's films no better than assuming none. In–Zn and In–Ga–Zn oxides read 0.45 to 0.75, and no oxide of Hf or Zr could be checked. Other temperatures are nearly unchecked, and the cold values can be much lower still, as Si₃N₄'s was at 100 K.", "at_300_k_w_per_m_k": 0.76, "along_x_y_and_z_at_300_k_w_per_m_k": [0.76, 0.72, 0.8], "by_temperature_w_per_m_k": {"100 K": 0.408, "150 K": 0.546, "200 K": 0.641, "250 K": 0.709, "300 K": 0.76, "400 K": 0.831, "500 K": 0.876, "600 K": 0.906}}, "dielectric_response": {"method": "Perturbation theory in r²SCAN+rVV10 by our DFT code, on a shifted 2×2×2 mesh, with the ions' part from the harmonic modes at Γ. One soft mode can dominate that part in a cell.", "known_error": "These weren't themselves checked against measurements. In 356 oxide cells both constants were a median 2% above those of a method in VASP, whose static constant erred by about 25% against measured oxides. That one was 1.6 to 1.8 times too high for five of nine films with much La or Zr, and only 0.4 to 0.6 of the four highest measured constants, those of Nb₂O₅, SrTa₂O₆, LaLuO₃ and a bismuth borate.", "electronic_dielectric_constant": 2.74, "static_dielectric_constant": 8.05, "mean_born_charges_e": {"O": -1.82, "Si": 3.25, "Y": 3.63}}, "run_times": ["r²SCAN+rVV10 relaxation, perturbation theory with a field and Allen–Feldman sums in our DFT code (97 atoms): 414 s on 16 vCPUs (AMD EPYC)."]}